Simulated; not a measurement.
{"formula": "GdPt", "space_group": "Pnma", "property": "relaxed structure and ground state", "method": {"name": "optB88-vdW", "program": "VASP 6.6.1", "in_general": "The crystal is relaxed with density functional theory in VASP, a plane-wave PAW code, using optB88-vdW, a nonlocal van der Waals functional, with spin. DFT starts from a learned potential's guess (PET-MAD or PET-OMat) where that lies near the starting structure, and from the starting structure too where the guess goes far. A few collinear magnetic orders are tried wherever a moment survives, and the relaxation keeps the starting symmetry unless such an order lowers it. All this is at 0 K, for perfectly ordered crystals, without zero-point energy, spin–orbit coupling or a Hubbard U. VASP gives the energies, forces and stresses, and our own optimiser moves the atoms and the cell, with the stress corrected for the finite cutoff."}, "caution": "Some of these results are doubtful; see the notes after them.", "values": {"volume_Å3_per_atom": 22.8, "density_g_per_cm3": 12.83, "formation_energy_eV_per_atom": -1.315, "band_gap_eV": 0.0, "magnetic_order": "ferromagnetic", "net_spin_moment_μB_per_formula_unit": 7.12, "largest_atomic_spin_moment_μB": 6.95}, "structure": {"cell": {"a": 7.168, "b": 4.51, "c": 5.643}, "sites": [["Gd", "4c", 0.1827, 0.25, 0.1431], ["Pt", "4c", 0.0452, 0.25, 0.6592]], "relaxed_in": "optB88-vdW", "starting_structure": "a measured one from the Crystallography Open Database", "before_relaxation": {"space_group": "Pnma", "cell": {"a": 7.164, "b": 4.458, "c": 5.574}, "sites": [["Gd", "4c", 0.185, 0.25, 0.144], ["Pt", "4c", 0.04, 0.25, 0.653]]}}, "measured": ["Measured at an unlisted temperature: a = 7.164 Å, b = 4.458 Å and c = 5.574 Å (Acta Crystallographica 14, 946, 1961; COD 2310168). The relaxed volume is 2.5% larger. In the measured cell, the relaxed fractional coordinates put every atom within 0.06 Å of its measured place."], "notes_on_the_results": {"notes": ["Relaxed GdPt: space group Pnma, 8 atoms in the primitive cell, 22.80 Å³ per atom, 12.83 g/cm³", "Neighbours: Gd has 7 Pt at 2.90 to 3.11 Å and 8 Gd (4 at 3.74, 2 at 3.78 and 2 at 3.81 Å). Pt has 7 Gd at 2.90 to 3.11 Å and 2 Pt at 2.96 Å.", "Formation energy: −1.315 eV per atom, from hcp Gd (space group P6_3/mmc, antiferromagnetic in optB88-vdW, unlike the real metal) and fcc Pt (space group Fm-3m).", "Magnetism: undecided, since the lowest states are too close to rank with confidence. One has opposed spins and no net moment, and the results here are for another, which is ferromagnetic, with a net moment of 7.12 μB per formula unit (μ₀M = 1.820 T). The moments within atomic spheres, whose radii are about 0.4 of each atom's shortest bond and so grow with it, are Gd 6.95 μB.", "No state is clearly lower than this one, of those found from 13 collinear starts. On the structure relaxed from parallel spins, rougher runs with fewer k-points give the states these energies in meV per Gd, by the share of Gd–Gd pairs that are opposed: half at 3.74 Å, all at 3.77 Å and none at 5.65 Å, −2.0; half at 3.74 Å, all at 3.77 Å and all at 5.65 Å, −1.5; all at 3.74 Å, none at 3.77 Å and none at 5.65 Å, −0.5; all at 3.74 Å, all at 3.77 Å and none at 5.65 Å, −0.3; parallel, 0. With each relaxed and with the full k-points, the best other state lies 0.1 meV per Gd lower. That is within these runs' error, and here parallel spins are shown. The list leaves out further states, from +0.1 up.", "Band gap (optB88-vdW): none, so it is a metal. The density of states at the Fermi level, averaged over about 0.1 eV, is 0.68 per eV per atom. Its spin polarisation is 11%, in favour of the minority spin."]}, "run_times": {"this_calculation": ["VASP, optB88-vdW single point, 12 runs (8 atoms, spin-polarised): from 1.7 min (120 k-points, light settings) to 5.6 min (240 k-points) on 16 vCPUs, summing to 35 min.", "VASP, optB88-vdW single point, 9 runs (16 atoms, spin-polarised): from 3.8 min (72 k-points, light settings) to 11 min (120 k-points) on 32 vCPUs, summing to 50 min.", "The learned potential PET-OMat, finite-difference Hessian to precondition DFT's relaxation, 4 runs: from 8 s to 11 s (both of those: 8 atoms) on 4 vCPUs, summing to 38 s.", "VASP, optB88-vdW relaxation, 3 runs (8 atoms, spin-polarised): from 13 min (240 k-points, 3 steps) to 27 min (96 k-points, 5 steps) on 16 vCPUs (AMD EPYC), summing to 62 min.", "VASP, optB88-vdW relaxation (16 atoms, 120 k-points, spin-polarised, 3 steps): 33 min on 32 vCPUs (Intel Xeon).", "VASP, optB88-vdW single point with band energies (8 atoms, 240 k-points, bands at 137 k-points, spin-polarised): 8.1 min on 16 vCPUs (AMD EPYC).", "Together these used 72 vCPU-hours."]}}